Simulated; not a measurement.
{"formula": "Ag2RuO4", "space_group": "C2/m", "property": "optical response and colour of a metal", "method": {"name": "r²SCAN", "program": "dft", "known_error": "In our tests on 21 metals, its reflectance near 633 nm missed the measured one by 4 percentage points in the median, but by 19 to 28 in copper, TiN and AuAl₂, and in an earlier test by 38 in VN."}, "notes": ["The spectrum is that of independent particles, without local fields or spin–orbit coupling. The free electrons' damping isn't calculated, but taken as 0.1 eV. The transitions between bands are smeared by 0.1 eV, and their lifetimes, which would smooth peaks and dips, are left out.", "A reflectance is a flat surface's at normal incidence, and the colour is that of its mirror reflection in daylight. They and ε are means over polarisations. The film is free-standing and has that mean ε, and the sunlight is AM1.5G. The sphere is far smaller than the wavelength, and a value for a range is a mean over photon energy. The dip is the lowest clear local minimum from 390 to 750 nm, and its place is only rough.", "r²SCAN puts the filled d bands of Ag too high, so any transitions from them begin too low, in a true metal by some tenths of an eV. Correlation, which makes the electrons of a narrow d band heavier, is left out, so the real plasma energies are probably lower.", "The remaining notes are on the crystal's structure and ground state.", "r²SCAN puts Cu's and Ag's filled d levels too high, so such a compound's gap is typically 0.8 to 1.5 eV too narrow, and can close."], "structure": {"cell": {"a": 12.192, "b": 3.055, "c": 5.128, "beta": 112.44}, "sites": [["Ag", "4i", 0.3072, 0, 0.3383], ["Ru", "2a", 0, 0, 0], ["O", "4i", 0.1439, 0, 0.9707], ["O", "4i", 0.4486, 0, 0.7349]], "relaxed_in": "r²SCAN", "starting_structure": "a guess, made by putting other elements into another crystal's structure, and relaxing or resizing it with learned potentials"}, "values": {"unscreened_plasma_energy_of_free_electrons_eV": null, "polarisation_of_plasmon_and_onset": "none, as they are those of the mean ε", "lowest_plasmon_eV": null, "interband_onset_eV": null, "reflectance_percent": {"450 nm": 27, "550 nm": 40, "633 nm": 39, "650 nm": 39}, "permittivity_at_633_nm": {"ε1": 2.5, "ε2": 12}, "dip_in_reflectance": {"wavelength_nm": 440, "reflectance_percent": 25}, "interband_ε2": {"0.5 eV": 21, "0.75 eV": 28, "1 eV": 28, "1.25 eV": 20, "1.5 eV": 14, "2 eV": 12, "3 eV": 5.5, "5 eV": 5.6}, "colour_CIELAB": {"L*": 69, "a*": -4, "b*": 13, "C*": 14}, "sunlight_absorbed_by_an_opaque_piece_percent": 56, "daylight_through_a_10_nm_film_percent": 41, "width_of_hyperbolic_range_eV": 0.0, "absorption_of_a_small_sphere_in_water_um2_per_um3": {"400 to 700 nm": 22, "700 to 1350 nm": 9.1}, "mean_interband_ε2_from_800_to_2500_nm": 23}, "ground_state": {"method": "r²SCAN", "program": "dft", "energy_above_hull_meV_per_atom": 20, "magnetic_order": "none"}, "notes_on_the_results": {"notes": ["In this method it is a semimetal, whose few free carriers depend on how the Fermi level is smeared. Their plasma energy comes out about 1.5 eV (1.7 nearly perpendicular to the bc plane, 1.5 along b and 1.1 at 3° from c), which is too rough to count as a value, and the plasmon gets none either.", "Up to 8 eV, the mean ε₂ of the transitions between bands has local peaks of 30 at 0.9 eV and 5.5 at 5.1 eV. It is already over 1 at 0.3 eV, the lowest energy that is looked at, so no onset is given.", "At 633 nm, by axis, ε is −0.36 + 6.8i along b, 2.4 + 13i at 14° from c and 5.5 + 16i at 37° from a. Depending on the polarisation, the reflectance runs from 26 to 53%, a contrast of 27 points.", "Between 0.5 and 5 eV, a small sphere of it in water absorbs with its most prominent peak at 4.00 eV, where its cross-section for each volume is 43 μm² per μm³ and ε is −0.11 + 3.4i for the polarisation that absorbs most. The sphere's plasmon needs ε₁ near −3.5 and a small ε₂.", "From 2.05 eV to 4.03 eV, ε₁ is negative for one polarisation and positive for another, and that is the widest of several such stretches. But to count as hyperbolic it has to be larger in size than ε₂ in both, and no such range is 0.05 eV wide. Within that stretch it comes nearest at 2.68 eV, where ε is −3.9 + 5.8i at 19° from a and 3.7 + 5.5i at 42° from c."]}, "run_times": {"this_property": ["r²SCAN single point with independent-particle optics (7 atoms, 768 k-points, 384-point k-mesh for the optics, 74 bands, k·p interpolation between the k-points): 52 s on 4 vCPUs (AMD EPYC)."]}}